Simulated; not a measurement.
{"formula": "Ba2MnO3", "space_group": "C2/c", "property": "magnetic ground state among collinear orders", "method": {"name": "r²SCAN+U (U = 1.7 eV on Mn)", "program": "dft", "known_error": "On oxides and halides with a U in our tests, it told rightly whether a magnet has a net moment or is an antiferromagnet in 158 of 184, missed measured ordered moments by 0.3 μB on average, and gave an order to 10 of 11 that really have none. Its competing phases and elements may have used one too. Put on one zero, their energies agreed within 0.13 meV per atom in nine of ten, but about one magnetic run in fifty ended in another state."}, "notes": ["The moments are spins alone, and a site's is that within a sphere whose radius is about 0.4 of its atom's shortest bond.", "A label such as O4 counts that element's sites, in the structure's order.", "A measured crystal that otherwise matches it is reported with a distortion to a lower symmetry, which the calculated one lacks.", "In our tests on oxides of divalent Mn or Ni, the gap in r²SCAN with a U was mostly too narrow, by up to 1.8 eV."], "caution": "Some of these results are doubtful; see the notes after them.", "structure": {"cell": {"a": 5.825, "b": 11.6, "c": 12.696, "beta": 93.76}, "sites": [["Ba", "8f", 0.2292, 0.2056, 0.3498], ["Ba", "8f", 0.2353, 0.1052, 0.9262], ["Mn", "8f", 0.2156, 0.4967, 0.8323], ["O", "4e", 0, 0.005, 0.25], ["O", "4e", 0, 0.3929, 0.25], ["O", "8f", 0.1842, 0.3268, 0.8683], ["O", "8f", 0.2276, 0.0979, 0.5357]], "relaxed_in": "r²SCAN+U (U = 1.7 eV on Mn)", "starting_structure": "a measured one from the Crystallography Open Database"}, "values": {"magnetic_order": "antiferromagnetic", "kind_of_order_is_decided_in_this_method": true, "net_moment_μB_per_formula_unit": 0.0, "site_moments_μB": {"Mn": [3.85, -3.85], "O4": [0.05, -0.05], "O3": [0.03, -0.03]}, "list_of_orders": [{"order": "the ground state's order (spins opposed in all of the Mn–Mn pairs at 3.34 Å, all at 4.05 Å, all at 5.06 Å and all at 6.20 Å)", "energy_meV_per_magnetic_atom": -77}, {"order": "spins opposed in all of the Mn–Mn pairs at 3.34 Å, all at 4.05 Å, all at 5.06 Å and none at 6.20 Å", "energy_meV_per_magnetic_atom": -77}, {"order": "spins opposed in all of the Mn–Mn pairs at 3.34 Å, all at 4.05 Å, none at 5.06 Å and none at 6.20 Å", "energy_meV_per_magnetic_atom": -75}, {"order": "spins opposed in all of the Mn–Mn pairs at 3.34 Å, all at 4.05 Å, none at 5.06 Å and all at 6.20 Å", "energy_meV_per_magnetic_atom": -74}, {"order": "parallel spins", "energy_meV_per_magnetic_atom": 0}]}, "ground_state": {"method": "r²SCAN+U", "program": "dft", "energy_above_hull_meV_per_atom": 0}, "notes_on_the_results": {"notes": ["By their coarse meshes of k-points, the list's energies can be several meV off.", "The crystal's relaxation began in space group Cc with 24 atoms in the primitive cell, and ended within 0.03 Å of the higher symmetry of space group C2/c.", "Spins are opposed in all of the Mn–Mn pairs at 3.16 Å and in all at 4.03 Å. The spins form alternating (110) layers, 2.2 to 3.0 Å apart. The pairs that O bridges at over 140° are Mn–O–Mn at 4.03 Å (179°), all opposed.", "This is the lowest state found from ten collinear starts. The list's distances and energies, per Mn, are from rougher runs with fewer k-points, on the structure relaxed from parallel spins. With the two compared states relaxed and with the full k-points, this state lies 91 meV per Mn below parallel spins. The list leaves out further states, from −38 up."]}}